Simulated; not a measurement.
{"formula": "MgHgS2", "space_group": "Pmc2_1", "property": "band gap under pressure", "method": {"name": "r²SCAN, from cells of slightly less and more volume with the shape and atoms relaxed, at 0 K", "program": "dft", "known_error": "In our tests of r²SCAN on nine mostly stiff crystals without moments, the gap's dE/d ln V was on average 1.0 eV from the measured one and its dE/dP 7 meV per GPa, though a soft crystal's error per GPa can be many times that."}, "notes": ["The slopes leave out spin–orbit coupling, which can change them.", "The remaining notes are on the crystal's structure and ground state.", "The gap in r²SCAN is typically 20 to 30% too narrow, by our tests."], "values": {"gap_slope_with_pressure_meV_per_GPa": 46.4, "gap_slope_with_log_volume_eV": -2.71, "least_direct_gap_slope_with_log_volume_eV": -2.71, "hydrostatic_bulk_modulus_GPa": 58.5}, "structure": {"cell": {"a": 4.113, "b": 7.057, "c": 6.689}, "sites": [["Mg", "2a", 0, 0.1691, 0], ["Hg", "2b", 0.5, 0.3271, 0.4958], ["S", "2a", 0, 0.1538, 0.6341], ["S", "2b", 0.5, 0.3259, 0.1121]], "relaxed_in": "r²SCAN", "starting_structure": "a calculated one from the Alexandria database"}, "ground_state": {"method": "r²SCAN", "program": "dft", "energy_above_hull_meV_per_atom": 35, "band_gap_eV": 1.63, "band_gap_with_spin_orbit_eV": 1.62, "magnetic_order": "none"}, "notes_on_the_results": {"notes": ["With 2% less and more volume (steps of 0.02 in ln V), and the shape and atoms relaxed, the pressure changes by +1.22 and −1.12 GPa, which is a bulk modulus of 58.5 GPa. Each 1% of volume changes a by 0.33%, b by 0.38% and c by 0.29%.", "The r²SCAN gap changes by +54 meV when squeezed and by −54 meV when stretched, so dE/d ln V is −2.71 eV and dE/dP is 46.4 meV per GPa.", "The gap stays direct, so the least direct gap has nearly the same slope."]}, "run_times": {"this_property": ["r²SCAN relaxation in a fixed cell, 6 runs (8 atoms, 192 k-points): from 9 s (2 steps) to 18 s (5 steps) on 16 vCPUs (AMD EPYC), summing to 84 s.", "r²SCAN single point with band energies, 3 runs (8 atoms, 54 k-points, bands at 54 k-points): 14 to 19 s each on 4 vCPUs (AMD EPYC), summing to 48 s.", "Together these used 26 vCPU-minutes."]}}